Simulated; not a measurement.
{"title": "A matched pair for the selective deposition of Ru: RuO₄, with Et₂S as the inhibitor, on Ru(0001) and on SiOCH", "precursor": "RuO₄ [ruthenium tetroxide]", "inhibitor": "Et₂S [diethyl sulfide]", "co-reactant": "H₂ [hydrogen]", "series": ["Selective deposition: RuO₄ [ruthenium tetroxide], after each inhibitor, on two surfaces. The first is bare Ru(0001), and the second is methylated amorphous SiO₂ (a model of SiOCH), with 2.8 Si–CH₃ and 1.4 OH per nm²"], "method": "Plane-wave PAW DFT, on periodic slabs. Learned potentials quenched any glass and proposed the poses and paths, and r²SCAN+rVV10 refined the lowest, so it gives the structures, bond lengths and charges. The other functionals' energies are single points on those structures, with hybrids only where the slab has a gap. A lower pose or path may exist, and only a few sorts of first reaction were searched. On a layer those were up to three sorts at what is left of the surface, and one attack on the inhibitor.", "known_errors": "Such calculations failed our test of whether they predict a measured selectivity. A kinetic rule, which we fixed beforehand, turned their energies into a call of growth on one surface, on the other, or with no selectivity. It was right for 22 of 50 published cases (44%), where always saying “no selectivity” is right for 25. Of the 25 selective cases it got 6 and had 3 backwards, and it called 9 of the other 25 selective. Where all the functionals agreed it was right for 19 of 38. On 24 further cases it got 11, as does that same guess. This tests the slabs, the energies and that rule together, and says nothing of any one energy's accuracy. The simpler comparisons of rates that are given here weren't tested themselves, and neither they nor the methods' agreement should be read as a forecast of whether or where a film grows. Each surface is one small, ideal patch, which is taken to stay as it is. A rate is that of the most reactive site that was found, however scarce, so a face with few such sites can seem as reactive as one with many. Steps, grain boundaries, dirt, later reactions, the precursor's decomposition in the gas and the growth of nuclei are left out, so a ratio of first steps' rates isn't a film's selectivity. This method's transition states missed our check against measurements: r²SCAN+rVV10 put 18 of 19, mostly of small molecules on silicon and metals, lower against the gas than experiments do, and was off by 0.38 eV on average (76% of their mean size, or 3.7 decades in a rate at 250 °C), and rev-vdW-DF2 by 0.30 eV (59%). A second check judged r²SCAN+rVV10's mean errors by pass marks that we fixed beforehand. Its measurements are mostly of small molecules, and its desorptions mostly of weakly bound ones, near 200 K. The 55 free-energy barriers to desorption from metals were 22% off, mostly too high, which passes, but is no better than guessing one value for all (rev-vdW-DF2 was 30% off, mostly too low, and misses). Without Au and Ag r²SCAN+rVV10's error is 32%, which would miss. The 31 on bare oxides and graphite were 18% off, which passes (rev-vdW-DF2 was 29% off, and misses). The 20 prefactors of desorption were 1.5 decades off, mostly too high, which only just passes, but is no better than guessing one value for all. The 16 free-energy barriers to a first reaction on metals were 26% off, mostly too low, which misses (rev-vdW-DF2 was 26% off, mostly too low, and misses). The 14 free-energy barriers to a layer's decomposition on metals were 51% off, mostly too high, which misses, and is no better than guessing one value for all (rev-vdW-DF2 was 50% off, and misses). The worst was four times too high, in a perfect layer that left its fragments no free site, and 3 more layers gave no value. The 10 chances that a precursor reacts at a collision were 4.2 decades off, too high in 8, which misses, and is no better than guessing one value for all (rev-vdW-DF2 was 4.0 decades off, too high in 8, and misses). About half of those references are our estimates from the dose that saturates a face, whereas the calculation is for its best site. The 12 chances that H₂ or CH₄ reacts at a collision with a metal were 1.6 decades off, too high in 12, which passes (rev-vdW-DF2 was 1.0 decades off, too high in 10, and passes). The 43 full layers' densities were 27% off, which misses. On metals the outcome was right for 42 of 43 molecules that react on heating, and 18 of 27 that leave whole, which misses. Another 5 of its slowest cases hadn't ended. No rate was checked for a precursor of Mo, Ru or Hf, on a native oxide, or for any precursor on a layer. The SiOCH slab may not be in its lowest form. ", "definitions": "Energies are electronic ones, in eV, with no zero-point term. A binding energy, a top and a reaction energy count from the surface and the molecule apart, and are negative where they lie lower. A reaction's top is its highest saddle, or what stands in for one, and its products may lie higher still. Its barrier is that top above the whole molecule's bound state, as it's given. No barrier was searched between that state and the gas or a path's start, so the desorption barrier is taken as the binding's size. A reaction's values are those of the site where its path was followed, and its product may lie lower at another. A table of the fastest reaction's rates takes each method's own fastest at each temperature. But on a layer each reaction's way in from the gas was followed too, and gives the top where it's the harder step. A layer's loss counts from the intact layer, with any co-reactant apart. It's that of one of the better-held molecules, so a weaker one may go sooner, and the last ones later. A method that has no value for it is given r²SCAN+rVV10's in the fates. Those and the uptakes are a freshly dosed layer's, before any co-reactant. A star marks what is bound to the surface, and ·H a molecule or ligand that has taken up a hydrogen.", "rates": {"about": "Rates are by transition-state theory, from each named method's energies on r²SCAN+rVV10's structures, with a value for each temperature. The spread is the range of the methods' logarithms. rev-vdW-DF2 and optB88-vdW are close kin, so their agreement shows little. Gases are ideal, with their translation, rigid rotation, symmetry number and spin. Calculated vibrations are r²SCAN+rVV10's harmonic ones, of the whole molecule and of the surface's light atoms that it engages. A small imaginary one counts as real, and any under 50 cm⁻¹ is raised to that. Vibrations from the clean face are r²SCAN+rVV10's harmonic ones for the same sort of state without the inhibitor, so they leave out any entropy that crowding takes. Estimated vibrations come from a rule of ours, which turns a gas's rigid motions into soft vibrations and is fitted to calculated ones, so their prefactors are only typical ones. On 919 calculated states, most of them outside that fit, it misses the free energy's thermal part by 12% on average (about 13-fold in a rate at 280 °C), and by far more with bulky ligands, so it's shifted to match a like calculated state where there is one. Every site is taken to cover 0.2 nm², to match the calculated one, to ignore its neighbours and to trap each molecule that strikes it while it's empty. Desorption follows from that by detailed balance. “At once” marks a constant over kT/h, about 10¹³ s⁻¹, where this theory fails and no spread is given. A reaction's rate is how fast an unreacted site is converted for good, if that were its only reaction. A product can fall back until its by-product leaves, or until a further step uses it up, which is assumed to take a second. Only the time that a site spends unreacted is counted, so a rate can exceed that step's. A reaction with no barrier, whose product lies below the bound molecule, is taken straight from the gas, with no wait as that molecule, so its rate is an upper limit. A layer's group that leaves as a molecule counts as lost only once it's in the gas. An H atom that splits off an arriving molecule on a metal is assumed not to return. The rate includes the wait for a molecule, so it can't exceed the collisions, and methods that all reach that limit may still differ on the barrier. Tunnelling, other conformers and a weakly bound molecule's free gliding are left out, so the spread isn't the whole error. These are single steps on an ideal face, and not rates of growth.", "celsius": [150, 250, 350], "pressures_Pa": {"precursor": 10, "inhibitor": 100, "co-reactant": 100}}, "surfaces": {"Ru(0001)": {"is": "bare Ru(0001)", "work_function_eV": {"r²SCAN+rVV10": 5.15}}, "SiOCH": {"is": "methylated amorphous SiO₂ (a model of SiOCH), with 2.8 Si–CH₃ and 1.4 OH per nm²", "note": "This is one patch of 1.5 nm² of one glass, whose sites differ from each other and from other patches'. It has strained small rings, and hollows about 5 Å deep. Its methyls are all on top, where a real low-k film also has them inside, and often pores.", "slab's_band_edges_from_the_vacuum_eV": {"r²SCAN+rVV10": {"highest_filled": -7.73, "lowest_empty": -1.43}, "HSE06-D3(BJ)": {"highest_filled": -8.57, "lowest_empty": -1.24}}}}, "precursor_on_the_clean_surfaces": {"Ru(0001)": {"cell": "1.01 nm², 64 atoms before the gas, 3×3 k-points and 540 eV", "doubts": ["Some of these results are doubtful; see the notes after them."], "whole_molecule": {"held_by": "9 bonds between its O and the face's Ru and 1 bond between its Ru and the face's Ru", "shortest_distances_Å": {"its O to the face's Ru": 2.13, "its Ru to the face's Ru": 2.78}, "its_most_stretched_bond": "Ru–O, by 17%", "bader_charge_of_the_bound_molecule_e": -1.9, "binding_energy_eV": {"r²SCAN+rVV10": -4.76, "rev-vdW-DF2": -4.09, "optB88-vdW": -4.15, "spread": "0.67 eV (14%)"}, "vibrations": "calculated", "desorption": {"log10_prefactor_per_second_at_250_C": 16.8, "log10_rate_constant_per_second": {"r²SCAN+rVV10": [-39.2, -28.5, -21.2], "rev-vdW-DF2": [-31.1, -21.9, -15.7], "optB88-vdW": [-31.9, -22.5, -16.2], "spread": [8.1, 6.6, 5.5]}}}, "fastest_reaction_by_r²SCAN+rVV10_at_250_C": {"equation": "RuO₄ → RuO₃* + O*", "doubts": ["Some of these results are doubtful; see the notes after them."], "sort": "scission of its Ru–O bond", "lengths_at_its_top_Å": {"Ru–O, parting": 2.31}, "bader_charge_of_the_gas's_atoms_at_its_end_e": -2.4, "barrier_eV": "Its top lies below the bound state that is given.", "top_eV": {"r²SCAN+rVV10": -5.26, "rev-vdW-DF2": -4.54, "optB88-vdW": -4.56, "spread": "0.72 eV (14%)"}, "reaction_energy_eV": {"r²SCAN+rVV10": -5.64, "rev-vdW-DF2": -4.83, "optB88-vdW": -4.86, "spread": "0.81 eV (14%)"}, "vibrations": "calculated", "notes_on_the_results": {"doubts": ["One of its bonds parts where no saddle was located, so its saddle is that of another stage.", "Its reaction energy is that of a lower form of the product, to which no way was calculated."]}}, "log10_rate_of_the_fastest_reaction_per_site_per_second": {"r²SCAN+rVV10": [4.3, 4.3, 4.2], "rev-vdW-DF2": [4.3, 4.3, 4.2], "optB88-vdW": [4.3, 4.3, 4.2], "spread": [0.0, 0.0, 0.0]}, "notes_on_the_results": {"doubts": ["The search for poses also met a reacted state (RuO₄ → RuO₂* + O* + O*) at about -6.7 eV in r²SCAN+rVV10, below the bound molecule and every product on the surface that is given. No path to it is given, so the molecule may be held more firmly than these values and rates suggest.", "One of its paths starts from a minimum at about -5.3 eV in r²SCAN+rVV10, which lies below the bound molecule but wasn't counted as whole. A molecule that settles there is held more firmly, and may face higher barriers, than is given."]}}, "SiOCH": {"cell": "1.45 nm², 109 atoms before the gas, 1×1 k-points and 540 eV", "doubts": ["Some of these results are doubtful; see the notes after them."], "whole_molecule": {"held_by": "1 hydrogen bond between its O and the face's H", "shortest_distances_Å": {"its O to the face's H": 2.04}, "bader_charge_of_the_bound_molecule_e": -0.03, "binding_energy_eV": {"r²SCAN+rVV10": -0.6, "rev-vdW-DF2": -0.48, "optB88-vdW": -0.69, "HSE06-D3(BJ)": -0.7, "ωB97M-V": -0.58, "spread": "0.22 eV (37%)"}, "vibrations": "calculated", "desorption": {"log10_prefactor_per_second_at_250_C": 15.4, "log10_rate_constant_per_second": {"r²SCAN+rVV10": [9.5, 10.7, 11.4], "rev-vdW-DF2": [11.0, 11.9, 12.5], "optB88-vdW": [8.5, 9.8, 10.7], "HSE06-D3(BJ)": [8.4, 9.8, 10.6], "ωB97M-V": [9.8, 10.9, 11.6], "spread": [2.6, 2.1, 1.9]}}}, "fastest_reaction_by_r²SCAN+rVV10_at_250_C": {"equation": "C–H* + RuO₄ → C–(RuO₄·H)*", "doubts": ["Some of these results are doubtful; see the notes after them."], "sort": "addition of the face's C–H to two of its oxo ligands", "lengths_at_its_top_Å": {"C–H, parting": 1.49, "H–O, forming": 1.12, "O–C, forming": 2.27}, "bader_charge_of_the_gas's_atoms_at_its_end_e": -1.21, "barrier_eV": {"r²SCAN+rVV10": 1.39, "rev-vdW-DF2": 1.3, "optB88-vdW": 1.37, "HSE06-D3(BJ)": 1.3, "ωB97M-V": 1.37, "spread": "0.09 eV (6%)"}, "top_eV": {"r²SCAN+rVV10": 0.78, "rev-vdW-DF2": 0.83, "optB88-vdW": 0.68, "HSE06-D3(BJ)": 0.6, "ωB97M-V": 0.79, "spread": "0.23 eV (29%)"}, "reaction_energy_eV": {"r²SCAN+rVV10": -1.36, "rev-vdW-DF2": -1.07, "optB88-vdW": -1.23, "HSE06-D3(BJ)": -2.16, "ωB97M-V": -2.54, "spread": "1.47 eV (108%)"}, "vibrations": "calculated", "log10_prefactor_per_second_at_250_C": 11.5, "notes_on_the_results": {"doubts": ["Its reaction energy is that of a lower form of the product, to which no way was calculated."]}}, "log10_rate_of_the_fastest_reaction_per_site_per_second": {"r²SCAN+rVV10": [-8.9, -7.2, -6.0], "rev-vdW-DF2": [-9.5, -7.7, -6.4], "optB88-vdW": [-7.7, -6.3, -5.2], "HSE06-D3(BJ)": [-6.7, -5.4, -4.5], "ωB97M-V": [-9.0, -7.3, -6.1], "spread": [2.8, 2.3, 1.9]}, "other_reactions": [{"equation": "O–H* + RuO₄ → O–RuO₃(OH)*", "r²SCAN+rVV10": {"reaction_energy_eV": 0.54}, "notes_on_the_results": {"doubts": ["At 250 °C its product mostly falls back."]}}], "notes_on_the_results": {"doubts": ["The search for poses also met a reacted state at about -1.7 eV in r²SCAN+rVV10, below the bound molecule and every product on the surface that is given. No path to it is given, so the molecule may be held more firmly than these values and rates suggest."]}}}, "inhibitor_on_the_clean_surfaces": {"Ru(0001)": {"cell": "1.01 nm², 64 atoms before the gas, 3×3 k-points and 510 eV", "whole_molecule": {"held_by": "2 bonds between its S and the face's Ru", "shortest_distances_Å": {"its S to the face's Ru": 2.31}, "bader_charge_of_the_bound_molecule_e": 0.04, "binding_energy_eV": {"r²SCAN+rVV10": -2.42, "rev-vdW-DF2": -2.12, "optB88-vdW": -2.05, "spread": "0.37 eV (15%)"}, "vibrations": "calculated", "desorption": {"log10_prefactor_per_second_at_250_C": 17.2, "log10_rate_constant_per_second": {"r²SCAN+rVV10": [-10.7, -5.4, -1.8], "rev-vdW-DF2": [-7.1, -2.4, 0.7], "optB88-vdW": [-6.3, -1.8, 1.2], "spread": [4.4, 3.6, 3.0]}}}, "fastest_reaction_by_r²SCAN+rVV10_at_250_C": {"equation": "Et₂S → C₄H₉S* + H*, by C–H scission", "doubts": ["Some of these results are doubtful; see the notes after them."], "sort": "scission of one of its C–H bonds", "lengths_at_its_top_Å": {"C–H, parting": 1.45}, "bader_charge_of_the_gas's_atoms_at_its_end_e": -0.49, "barrier_eV": {"r²SCAN+rVV10": 0.51, "rev-vdW-DF2": 0.52, "optB88-vdW": 0.63, "spread": "0.12 eV (24%)"}, "top_eV": {"r²SCAN+rVV10": -1.91, "rev-vdW-DF2": -1.6, "optB88-vdW": -1.43, "spread": "0.48 eV (25%)"}, "reaction_energy_eV": {"r²SCAN+rVV10": -2.79, "rev-vdW-DF2": -2.41, "optB88-vdW": -2.25, "spread": "0.54 eV (19%)"}, "vibrations": "calculated", "log10_prefactor_per_second_at_250_C": 12.9, "notes_on_the_results": {"doubts": ["By r²SCAN+rVV10 at 250 °C its H could return within a second, so its rate holds only if that H is carried off.", "Its reaction energy is that of a lower form of the product, to which no way was calculated."]}}, "log10_rate_of_the_fastest_reaction_per_site_per_second": {"r²SCAN+rVV10": [5.4, 5.4, 5.3], "rev-vdW-DF2": [5.4, 5.4, 5.3], "optB88-vdW": [5.4, 5.4, 5.3], "spread": [0.0, 0.0, 0.0]}, "other_reactions": [{"equation": "Et₂S → C₂H₅S* + C₂H₅*", "doubts": ["Some of these results are doubtful; see the notes after them."], "r²SCAN+rVV10": {"reaction_energy_eV": -3.11}, "notes_on_the_results": {"doubts": ["Another proposed path, which might be lower, came to nothing in DFT.", "A path with a saddle 1.14 eV lower was passed over, for its poorer product or its other stages."]}}]}, "SiOCH": {"cell": "1.45 nm², 109 atoms before the gas, 1×1 k-points and 540 eV", "whole_molecule": {"held_by": "1 hydrogen bond between its S and the face's H", "shortest_distances_Å": {"its S to the face's H": 2.2}, "bader_charge_of_the_bound_molecule_e": 0.06, "binding_energy_eV": {"r²SCAN+rVV10": -0.73, "rev-vdW-DF2": -0.71, "optB88-vdW": -0.94, "HSE06-D3(BJ)": -0.81, "ωB97M-V": -0.75, "spread": "0.23 eV (32%)"}, "vibrations": "calculated", "desorption": {"log10_prefactor_per_second_at_250_C": 16.5, "log10_rate_constant_per_second": {"r²SCAN+rVV10": [9.1, 10.5, 11.5], "rev-vdW-DF2": [9.4, 10.7, 11.6], "optB88-vdW": [6.6, 8.5, 9.8], "HSE06-D3(BJ)": [8.2, 9.8, 10.9], "ωB97M-V": [8.9, 10.4, 11.3], "spread": [2.8, 2.2, 1.8]}}}, "reactions": "None was found, of the sorts that are searched."}}, "inhibitor_layers": {"Ru(0001)": {"form": "a layer of C₂H₅S and C₂H₅ from Et₂S, held by S–Ru bonds (Et₂S → C₂H₅S* + C₂H₅*)", "molecules_in_the_cell": 4, "molecules_per_nm2": 2.5, "height_Å": 5.0, "bonds_to_the_face_of_its_largest_fragment": {"S–Ru": {"for_each_molecule": 3.0, "mean_Å": 2.31}}, "share_of_the_face_hidden_from_above": 0.87, "widest_opening_from_above_Å": 1.4, "widest_opening_with_one_missing_Å": 4.5, "energy_of_adding_the_first_eV": {"r²SCAN+rVV10": -3.36, "rev-vdW-DF2": -2.95, "optB88-vdW": -2.78, "spread": "0.58 eV (17%)"}, "loss_by_heat": {"equation": "C₂H₅S* → C₂H₅* + S*", "doubts": ["Some of these results are doubtful; see the notes after them."], "top_eV": {"r²SCAN+rVV10": 0.63, "rev-vdW-DF2": 0.53, "optB88-vdW": 0.51, "spread": "0.12 eV (19%)"}, "reaction_energy_eV": {"r²SCAN+rVV10": -0.4, "rev-vdW-DF2": -0.35, "optB88-vdW": -0.33, "spread": "0.07 eV (18%)"}, "vibrations": "calculated and estimated", "log10_rate_of_crossing_its_top_per_molecule_per_second": {"r²SCAN+rVV10": [6.2, 7.5, 8.5], "rev-vdW-DF2": [7.3, 8.4, 9.2], "optB88-vdW": [7.6, 8.7, 9.4], "spread": [1.4, 1.2, 0.9]}, "notes_on_the_results": {"doubts": ["By r²SCAN+rVV10 at 250 °C its product mostly falls back, so its rate of crossing is an upper limit on its decomposing by this path.", "In C₂H₅S* → C₂H₅* + S* nothing was followed to the gas. Its products lie where the path ended, which may be far above their lowest places. So the molecule may decompose nearly as fast as it crosses that top.", "The layer is crowded, in that its weakest molecule gains 0.5 eV less than a lone one in r²SCAN+rVV10. Any one molecule's loss can relieve that, so a fast loss may only thin the layer."]}}, "loss_by_H₂": {"equation": "C₂H₅S* + H₂ → C₂H₆S + H*", "doubts": ["Some of these results are doubtful; see the notes after them."], "top_eV": {"r²SCAN+rVV10": 0.85, "rev-vdW-DF2": 0.88, "optB88-vdW": 0.9, "spread": "0.05 eV (6%)"}, "note": "In r²SCAN+rVV10 its top is crossed far faster than this, and the rate is set by the escape of what leaves.", "reaction_energy_with_the_by_product_adsorbed_eV": {"r²SCAN+rVV10": 0.75, "rev-vdW-DF2": 0.78, "optB88-vdW": 0.79, "spread": "0.04 eV (5%)"}, "reaction_energy_with_the_by_product_in_the_gas_eV": {"r²SCAN+rVV10": 1.74, "rev-vdW-DF2": 1.59, "optB88-vdW": 1.63, "spread": "0.15 eV (9%)"}, "vibrations": "calculated", "log10_rate_per_molecule_per_second": {"r²SCAN+rVV10": [-11.6, -7.8, -5.2], "rev-vdW-DF2": [-9.9, -6.4, -4.0], "optB88-vdW": [-10.3, -6.7, -4.3], "spread": [1.7, 1.4, 1.2]}, "notes_on_the_results": {"doubts": ["This is of H₂'s binding. The bound molecule has a bond far longer than in the gas (H–H, by 28%), so it's only loosely called whole.", "The layer is crowded, in that its weakest molecule gains 0.5 eV less than a lone one in r²SCAN+rVV10. Any one molecule's loss can relieve that, so a fast loss may only thin the layer."]}}}, "SiOCH": {"no_layer": "No layer was built, since by r²SCAN+rVV10 the whole molecule leaves within a second even at 100 °C, and no reaction that was found would leave a lasting product within an hour at 1 kPa and up to 400 °C."}}, "precursor_on_a_layer_with_one_molecule_missing": {"Ru(0001)": {"note": "These take the layer as given, though r²SCAN+rVV10 doesn't show it to stay at 150 or 250 or 350 °C.", "cell": "1.57 nm², with 145 atoms in the slab and its layer, 2×2 k-points and a cutoff of 540 eV", "not_searched": ["No further reaction was searched, since in the learned potential the precursor reacts freely with the face itself."], "whole_molecule": {"held_by": "bonding of its O to the face's Ru and bonding of its Ru to the face's Ru", "shortest_distances_Å": {"its O to the face's Ru": 1.94}, "height_of_its_Ru_above_the_undisturbed_layer's_highest_heavy_atom_Å": -1.5, "bader_charge_of_the_bound_molecule_e": -1.53, "binding_energy_eV": {"r²SCAN+rVV10": -4.64, "rev-vdW-DF2": -4.07, "optB88-vdW": -4.24, "spread": "0.57 eV (12%)"}, "vibrations": "estimated", "desorption": {"log10_prefactor_per_second_at_250_C": 17.7, "log10_rate_constant_per_second": {"r²SCAN+rVV10": [-37.4, -26.8, -19.7], "rev-vdW-DF2": [-30.6, -21.3, -15.1], "optB88-vdW": [-32.6, -23.0, -16.5], "spread": [6.8, 5.5, 4.6]}}}, "fastest_reaction_by_r²SCAN+rVV10_at_250_C": {"equation": "RuO₄ → its products* (Ru–O parted)", "doubts": ["Some of these results are doubtful; see the notes after them."], "sort": "the reaction of a pose as DFT relaxed it", "vibrations": "estimated", "notes_on_the_results": {"doubts": ["No barrier was found on the path to its product, so its rate is an upper limit.", "That nothing hinders its way from the gas is the learned potential's finding alone."]}}, "log10_rate_of_the_fastest_reaction_per_site_per_second": {"r²SCAN+rVV10": [4.3, 4.3, 4.2], "rev-vdW-DF2": [4.3, 4.3, 4.2], "optB88-vdW": [4.3, 4.3, 4.2], "spread": [0.0, 0.0, 0.0]}}}, "comparison": {"about": "These are calculated steps on ideal slabs, and no forecast of whether or where a film grows, even where the methods agree. A rule that we built on such steps called 22 of 50 published cases of selective deposition rightly (44%), where always saying “no selectivity” gets 25. What follows comes from the same states as the rates above. The precursor's uptake is how often an empty site gains it for at least a second. Where the bound molecule stays that long, every collision is assumed to count, less any that a calculated saddle before that state turns back. Otherwise it's the collisions times the chance of its likeliest reaction that leaves its central atom there. It has a range where a product can fall back or carry that atom off, or where the whole molecule, if it ignored its neighbours, would fill most sites but leaves within a second, as the further step that uses that state up takes a second or no time. Where r²SCAN+rVV10 has a by-product leave within that second, its calculated exit is the further step, and gives no range. By our own criterion the inhibitor stays where a lone molecule takes the layer's form within 100 s at 100 Pa, and then can't return to the gas within a second. A form that loses an H to a metal, or an acidic one to a bare metallic nitride's N or a metal's adsorbed O (whose hop to the metal is assumed), stays instead unless it's over 0.2 eV uphill in free energy, with that H adsorbed or gone as H₂ at 0.1 Pa, and always where we lack the H's energy. The layer is then taken to be complete, unless heat removes one of its molecules, or takes one over the top of a scission on a metal (other than a β hydrogen's), within a second, which may only thin it, and the precursor then has no rate. Nor has it where a form that wouldn't last crosses such a top, or loses one of two fragments other than H, sooner than it returns to the gas. Otherwise, where no form stays the surface is taken to be clean, though a few molecules may still break there, and where only another form does, whose layer wasn't calculated, the precursor has no rate. A layer is full by our own cut-off on what a further molecule gains, and a missing molecule's site is as it was before the inhibitor came. Further bonds, cross-links and reactions of a molecule's leftover ligands are left out, and only a few sorts of loss were searched. A form that has given off a by-product is assumed not to return, though on a hydroxylated oxide it might, by taking a neighbouring OH's proton.", "the_inhibitor's_fate": {"Ru(0001)": {"r²SCAN+rVV10": ["thins or decomposes", "thins or decomposes", "thins or decomposes"], "rev-vdW-DF2": ["thins or decomposes", "thins or decomposes", "thins or decomposes"], "optB88-vdW": ["thins or decomposes", "thins or decomposes", "thins or decomposes"]}, "SiOCH": {"r²SCAN+rVV10": ["doesn't stay", "doesn't stay", "doesn't stay"], "rev-vdW-DF2": ["doesn't stay", "doesn't stay", "doesn't stay"], "optB88-vdW": ["doesn't stay", "doesn't stay", "doesn't stay"], "HSE06-D3(BJ)": ["doesn't stay", "doesn't stay", "doesn't stay"], "ωB97M-V": ["doesn't stay", "doesn't stay", "doesn't stay"]}}, "log10_of_the_precursor's_uptake_on_Ru(0001)_over_that_on_SiOCH": {"without the inhibitor": {"r²SCAN+rVV10": [13.2, 11.5, 10.2], "rev-vdW-DF2": [13.8, 11.9, 10.6], "optB88-vdW": [12.0, 10.5, 9.5], "spread": [1.8, 1.4, 1.1]}}, "at_250_C": {"the inhibitor": "By r²SCAN+rVV10, on Ru(0001) the inhibitor thins or decomposes, and on SiOCH it doesn't stay. On Ru(0001) heat breaks up a better-held molecule of the layer in very roughly 10^-8 s (C₂H₅S* → C₂H₅* + S*, -0.4 eV), though its fragments may rejoin. What that leaves can differ from the calculated gap. On Ru(0001) the layer's form comes from scission of its C–S bond, but a lone molecule mostly reacts by scission of one of its C–H bonds, from which no way to that form was calculated.", "without the inhibitor": "By r²SCAN+rVV10, on Ru(0001) the precursor binds by 4.8 eV and stays, and is assumed to be taken up at every collision, which is an upper limit, as any barrier on its way in is left out. On SiOCH the precursor is taken up by reacting (C–H* + RuO₄ → C–(RuO₄·H)*), at about 10^-7 s⁻¹. On SiOCH a reaction whose path wasn't found could be faster. Its calculated uptake is at least tenfold faster on Ru(0001) by all 3 methods."}}, "run_times": {"about": "Measured hours of all the calculations that this pair draws on, most of which other records share. A card is a GPU.", "programs": ["dft", "dft", "PET-MAD-S 1.6.0", "dft-python", "simple-dftd3 1.7"], "r²SCAN+rVV10": {"core_hours": 1943.95}, "rev-vdW-DF2": {"core_hours": 169.47}, "optB88-vdW": {"core_hours": 175.44}, "HSE06-D3(BJ)": {"core_hours": 0.14, "card_hours": 0.06}, "ωB97M-V": {"core_hours": 0.34, "card_hours": 0.12}, "searches, and other runs": {"core_hours": 422.71, "card_hours": 0.11}}}